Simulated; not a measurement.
{"material": "amorphous W₆₄Si₃₆", "nominal_atomic_percent": {"Si": 36.0, "W": 64.0}, "how_its_cells_were_made": "The learned potential PET-MAD-S 1.6 cooled 6 melts of about 100 atoms (starting temperature 2800 to 3200 K) at 31 to 35 K/ps, with its pressure corrected to DFT's, to 45% of their starting temperature, and then to 300 K in a few ps. VASP, in r²SCAN at one k-point, without spin, then relaxed each glass's atoms and volume at 0 K. So fast a quench leaves more disorder than a real glass has, and the composition may really crystallise or unmix.", "cell": "Number 5 of 6. One cell's values scatter about the glass's.", "atoms_in_the_cell": {"Si": 36, "W": 64}, "structure": {"method": "A learned potential's quench, relaxed in r²SCAN by VASP.", "cubic_cell_side_angstrom": 11.468, "positions_angstrom": {"Si": [[2.3, 7.13, 11.16], [10.62, 1.59, 11.1], [9.28, 7.35, 1.67], [9.24, 10.62, 7.08], [8.83, 9.83, 2.09], [0.65, 8.47, 5.32], [5.45, 5.84, 10.35], [10.51, 1.4, 7.07], [10.9, 4.53, 0.96], [8.57, 5.65, 3.88], [2.11, 0.17, 4.64], [3.66, 2.32, 7.27], [4.7, 8.76, 1.16], [1.25, 4.52, 5.18], [8.29, 0.78, 2.63], [6.35, 5.52, 2.61], [8.38, 2.76, 0.37], [0.16, 9.22, 10.23], [9.72, 8.43, 5.97], [2.82, 8.34, 8.29], [6.9, 11.1, 6.71], [8.23, 4.06, 5.78], [6.64, 1.87, 10.42], [1.33, 3.15, 2.8], [4.31, 11.31, 1.25], [10.65, 11.45, 3.37], [10.06, 4.49, 9.14], [2.56, 2.12, 9.27], [1.16, 9.83, 2.43], [6.72, 0.72, 4.5], [3.32, 4.24, 11.02], [7.17, 3.26, 8.0], [5.0, 3.83, 4.15], [1.37, 4.48, 7.89], [3.02, 8.02, 4.58], [0.19, 6.49, 2.99]], "W": [[0.82, 5.18, 10.37], [11.25, 10.83, 5.66], [10.32, 11.26, 9.35], [9.11, 1.81, 4.84], [3.78, 4.71, 6.66], [5.31, 9.43, 7.94], [2.73, 9.79, 6.25], [9.57, 8.52, 8.62], [4.54, 1.05, 3.52], [7.69, 10.62, 9.03], [3.32, 5.58, 4.03], [4.56, 7.38, 6.31], [0.16, 7.89, 0.78], [4.9, 3.56, 9.08], [5.26, 7.63, 3.35], [10.65, 8.81, 3.43], [1.3, 0.23, 10.4], [11.01, 10.74, 0.79], [3.51, 10.07, 3.23], [2.92, 2.62, 4.91], [1.97, 0.72, 1.78], [5.82, 10.41, 10.88], [8.52, 4.94, 1.4], [0.14, 2.55, 9.04], [0.34, 2.02, 4.77], [8.9, 2.14, 9.35], [4.43, 8.12, 10.2], [4.31, 6.07, 1.2], [8.45, 0.23, 0.16], [6.03, 5.99, 7.93], [7.83, 7.99, 3.79], [5.52, 0.85, 8.5], [7.68, 4.65, 10.02], [6.36, 5.71, 5.19], [7.19, 7.76, 9.58], [5.58, 9.69, 4.99], [1.34, 2.77, 0.18], [6.01, 2.62, 5.99], [3.37, 10.8, 9.05], [7.36, 8.35, 6.78], [4.39, 0.28, 6.16], [2.51, 7.72, 2.26], [6.89, 7.18, 0.67], [8.46, 10.45, 4.69], [0.49, 9.34, 7.77], [4.13, 1.66, 11.07], [10.48, 4.18, 3.61], [8.74, 6.04, 7.59], [3.14, 5.94, 8.99], [10.45, 2.04, 2.02], [10.72, 6.24, 5.32], [8.97, 9.11, 11.15], [3.72, 3.26, 2.02], [6.18, 1.46, 1.4], [5.91, 4.0, 0.53], [6.42, 10.22, 2.36], [10.64, 3.92, 6.6], [7.33, 3.23, 3.25], [1.59, 0.72, 7.29], [2.51, 9.83, 0.2], [9.66, 6.47, 10.68], [11.35, 6.6, 8.2], [1.78, 5.28, 1.54], [1.91, 6.69, 6.44]]}}, "density": {"method": "The volume that VASP's r²SCAN gave after the learned potential's quench.", "known_error": "Against 31 measured amorphous metals it was 3% high on average, and its root-mean-square error in a change was 9%.", "g_per_cm3": 14.1}, "resistivity": {"method": "Calculated by the Kubo–Greenwood formula, in r²SCAN without spin, by our plane-wave PAW DFT code, at 500 eV on a shifted 3×3×3 mesh. The formula's delta function is broadened to a half-width of 0.1 eV at 1/e of its height. The conductivity is averaged over the axes. The structure is VASP's relaxed one, with no thermal motion, so the temperature enters only by the Fermi function. Spin–orbit coupling, localisation beyond the cell, and a real sample's impurities, voids and surfaces are left out.", "known_error": "It narrowly missed our bar on 93 measured amorphous metals with under 40% of Mn, Fe and Co. It was about 10% low on average, and the root-mean-square error of the logarithm was 26% (32% among films), against 53% for one constant. By a split made afterwards, the 71 that are based on transition metals give 21% against 28%, with 83% of clearly different pairs in the right order, where our bar is 85%. All ten that measure over 300 µΩ cm came out at 0.4 to 0.7 of that. Only one of the 93 held nitrogen, and none was a boride or phosphide of an early transition metal.", "at_300_k_microohm_cm": 182.0, "at_other_broadenings_microohm_cm": {"0.05 eV": 200.0, "0.2 eV": 180.0, "0.4 eV": 167.0}, "notes_on_the_results": {"cautions": ["Among the checked alloys that were calculated at 100 to 200 µΩ cm, one constant did as well as this method (22%), so a small difference from another such alloy may not be real."]}}, "density_of_states": {"method": "Our sums over the same levels, in r²SCAN without spin, by our plane-wave PAW DFT code, each broadened by exp(−x²/s²) with s = 0.15 eV, and counting both spins.", "known_error": "It wasn't checked against measurements. A measured Sommerfeld coefficient is larger than the bare one, by the electrons' coupling to vibrations and spins.", "at_the_fermi_level_per_ev_and_atom": 0.5}, "run_times": ["r²SCAN ground state and Kubo–Greenwood sums in our DFT code (100 atoms): 190 s on 16 vCPUs (AMD EPYC)."]}